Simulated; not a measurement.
{"material": "amorphous In₃₈Sn₃₅Zn₂₇ oxide", "nominal_atomic_percent": {"In": 14.96, "O": 60.63, "Sn": 13.78, "Zn": 10.63}, "how_its_cells_were_made": "The learned potential PET-MAD-S 1.6 cooled 6 melts of about 102 atoms (starting temperature 3000 to 4100 K) at 65 to 800 K/ps, with its pressure corrected to DFT's, to 45% of their starting temperature, and then to 300 K in a few ps. VASP, in r²SCAN+rVV10 without spin, then relaxed each glass's atoms and volume at 0 K. Springs kept the hot anions from pairing. So fast a quench leaves more disorder than a real glass has, and the composition may really crystallise or unmix.", "cell": "Number 2 of 6. One cell's values scatter about the glass's.", "atoms_in_the_cell": {"In": 14, "O": 60, "Sn": 14, "Zn": 11}, "structure": {"method": "A learned potential's quench, last relaxed in r²SCAN+rVV10 by our DFT code.", "cubic_cell_side_angstrom": 10.833, "positions_angstrom": {"In": [[4.64, 7.93, 7.79], [1.54, 5.77, 8.72], [8.8, 3.04, 1.67], [8.35, 0.43, 3.78], [6.75, 5.41, 9.78], [0.51, 1.5, 4.11], [9.52, 8.2, 9.32], [1.39, 2.62, 7.75], [5.17, 2.37, 4.6], [3.51, 6.33, 1.3], [8.64, 5.05, 4.82], [1.84, 4.53, 4.95], [1.72, 0.71, 10.71], [4.59, 0.75, 8.5]], "O": [[6.92, 1.04, 5.19], [10.32, 4.23, 0.82], [7.08, 9.52, 3.84], [2.49, 6.7, 4.91], [4.12, 8.77, 4.03], [4.5, 0.8, 6.19], [1.97, 10.66, 4.27], [1.79, 5.64, 2.12], [5.1, 4.51, 8.81], [7.76, 4.16, 3.14], [6.85, 7.5, 1.22], [0.56, 8.73, 6.24], [1.53, 2.5, 5.68], [5.41, 9.68, 8.99], [9.4, 6.62, 2.49], [6.11, 3.44, 6.21], [2.91, 10.55, 9.35], [0.8, 2.21, 9.74], [3.23, 9.17, 6.6], [3.45, 2.53, 8.38], [2.12, 10.22, 1.49], [1.3, 0.37, 7.21], [2.77, 2.46, 0.76], [1.01, 8.26, 3.2], [6.1, 9.0, 6.5], [9.86, 1.51, 2.65], [2.49, 4.73, 7.17], [5.26, 2.93, 2.61], [5.84, 7.22, 9.42], [9.96, 0.13, 5.05], [10.77, 5.58, 4.91], [10.8, 7.73, 0.22], [7.95, 3.68, 8.51], [7.29, 4.14, 0.54], [1.25, 3.27, 3.19], [8.64, 6.23, 6.63], [7.47, 1.08, 1.92], [8.65, 6.3, 9.81], [10.78, 6.9, 8.21], [2.73, 7.58, 8.74], [9.33, 1.31, 7.68], [3.9, 4.05, 5.0], [5.09, 6.35, 6.47], [5.39, 10.34, 1.04], [7.9, 9.56, 10.24], [4.71, 0.46, 3.46], [9.16, 9.49, 2.21], [0.03, 4.16, 8.28], [6.67, 1.16, 8.13], [8.99, 3.14, 5.51], [4.93, 6.04, 2.9], [4.83, 4.92, 0.52], [0.04, 9.72, 8.82], [10.67, 10.69, 0.46], [4.03, 8.23, 0.91], [5.26, 1.98, 10.4], [7.41, 6.81, 4.4], [8.67, 9.12, 7.4], [8.7, 1.86, 10.6], [2.35, 4.86, 10.44]], "Sn": [[10.2, 10.47, 6.96], [5.52, 10.19, 5.02], [1.87, 9.31, 8.13], [3.91, 3.49, 10.16], [2.11, 8.7, 4.89], [1.38, 3.85, 1.27], [0.33, 9.12, 1.58], [8.71, 0.07, 0.68], [7.75, 2.35, 6.81], [6.1, 4.65, 2.13], [7.89, 7.92, 2.84], [3.89, 9.8, 2.27], [4.5, 4.46, 6.91], [5.88, 8.72, 10.76]], "Zn": [[7.03, 2.41, 9.76], [4.44, 6.56, 4.64], [7.18, 10.1, 8.13], [9.83, 2.64, 9.2], [10.52, 6.97, 6.3], [5.58, 1.41, 1.49], [9.29, 5.25, 8.18], [2.64, 0.74, 5.83], [0.37, 6.43, 3.21], [7.46, 7.67, 6.18], [9.67, 6.09, 0.64]]}}, "density": {"method": "The volume that VASP's r²SCAN+rVV10 gave after the learned potential's quench.", "known_error": "It was 4% from the measured density (root mean square) in 45 oxide glasses and dense films.", "g_per_cm3": 6.46}, "thermal_conductivity": {"method": "Calculated by the harmonic theory of Allen and Feldman, in r²SCAN+rVV10 without spin, by our plane-wave PAW DFT code. That relaxed the cell's atoms again at its volume, to 0.003 eV/Å, and found its force constants by perturbation theory, at 500 eV and Γ. They were interpolated to 4×4×4 wavevectors, with the long-ranged forces of the Born charges. A mode's diffusivity sums its couplings to the others by the heat flux, and we gave that sum's delta function a Gaussian's standard deviation of 0.99 meV, which is four spacings of the lower half of the modes. The modes have Bose–Einstein statistics, and the structure is frozen at every temperature. Anharmonicity, the long free paths of sound waves, any electrons' heat and a film's interfaces are left out.", "known_error": "It usually reads low, and it failed its check on films. For about 55 bulk oxide glasses at room temperature, it gave a median 0.8 of the measured value, and 0.65 to 1.1 for eight in ten. About a quarter of those were measured as diffusivities, which we multiplied by our own heat capacities. For 19 oxide and nitride films the median was 0.8 too, but that range was 0.5 to 1.6, and it predicted the changes between one laboratory's films no better than assuming none. In–Zn and In–Ga–Zn oxides read 0.45 to 0.75, and no oxide of Hf or Zr could be checked. Other temperatures are nearly unchecked, and the cold values can be much lower still, as Si₃N₄'s was at 100 K.", "at_300_k_w_per_m_k": 0.809, "along_x_y_and_z_at_300_k_w_per_m_k": [0.788, 0.848, 0.792], "by_temperature_w_per_m_k": {"100 K": 0.458, "150 K": 0.599, "200 K": 0.696, "250 K": 0.763, "300 K": 0.809, "400 K": 0.866, "500 K": 0.897, "600 K": 0.916}}, "dielectric_response": {"method": "Perturbation theory in r²SCAN+rVV10 by our DFT code, on a shifted 2×2×2 mesh, with the ions' part from the harmonic modes at Γ. One soft mode can dominate that part in a cell.", "known_error": "These weren't themselves checked against measurements. In 356 oxide cells both constants were a median 2% above those of a method in VASP, whose static constant erred by about 25% against measured oxides. That one was 1.6 to 1.8 times too high for five of nine films with much La or Zr, and only 0.4 to 0.6 of the four highest measured constants, those of Nb₂O₅, SrTa₂O₆, LaLuO₃ and a bismuth borate.", "electronic_dielectric_constant": 4.36, "static_dielectric_constant": 16.0, "mean_born_charges_e": {"In": 3.32, "O": -2.09, "Sn": 3.95, "Zn": 2.16}}, "notes_on_the_results": {"remarks": ["3 of the 6 melts showed Bragg peaks at first, and ended amorphous only when cooled again, faster."]}, "run_times": ["r²SCAN+rVV10 relaxation, perturbation theory with a field and Allen–Feldman sums in our DFT code (99 atoms): 693 s on 16 vCPUs (AMD EPYC)."]}